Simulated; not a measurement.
{"formula": "MgCoGeO4", "space_group": "Imma", "property": "altermagnetism and spin splitting", "method": {"name": "r²SCAN+U (U = 2.3 eV on Co)", "program": "dft", "known_error": "Its classing of a given order agreed with a second analysis for all 137 antiferromagnets in our tests, so it is as sure as the calculated order and structure."}, "notes": ["The remaining notes are on the crystal's structure and ground state.", "In our tests on oxides, the gap in r²SCAN with a U missed measured ones by 0.5 eV on average, and was about as often too wide as too narrow.", "r²SCAN+U can choose the wrong magnetic order, or give one to a crystal that really has none."], "structure": {"cell": {"a": 5.84, "b": 5.854, "c": 8.58}, "sites": [["Mg", "4e", 0, 0.25, 0.611], ["Co", "4a", 0, 0, 0], ["Ge", "4c", 0.25, 0.25, 0.25], ["O", "8h", 0, 0.0278, 0.2499], ["O", "8i", 0.2409, 0.25, 0.0339]], "relaxed_in": "r²SCAN+U (U = 2.3 eV on Co)", "starting_structure": "a calculated one from the Alexandria database"}, "values": {"is_altermagnet": false, "largest_spin_moment_within_a_sphere_μB": 2.58, "best_other_order_less_best_altermagnet_meV_per_magnetic_atom": -4.0}, "ground_state": {"method": "r²SCAN+U", "program": "dft", "energy_above_hull_meV_per_atom": 38, "magnetic_order": "antiferromagnetic"}, "notes_on_the_results": {"notes": ["In the calculated order, spins are opposed in all of the Co–Co pairs at 2.93 Å. The real crystal's pattern can be another.", "It isn't an altermagnet, since a translation takes one spin's atoms to the other's, which makes the two spins' bands the same at every k-point. Of the orders that were searched, the best altermagnet lies 4 meV per Co higher. That compares the best order of each sort on the structure and k-points of the search's rougher runs, and so leaves out what each gains by relaxing."]}}